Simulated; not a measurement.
{"formula": "YZnAl", "space_group": "P6_3/mmc", "property": "surface energy and work function", "of": {"face": "(1 0 -1 0)", "termination": "ZnAl, with 2 Y at 1.28 Å beneath it as cut"}, "method": {"name": "r²SCAN on a slab", "program": "dft", "known_error": "In our r²SCAN tests, work functions were 0.2 eV too low on average and up to 0.7 (37 faces of 16 crystals), and five elements' mean surface energies within 21% of measurement; compounds' are untested."}, "notes": ["The surface stress is rough: in our test on one face of a metal, it went from 0.8 to 1.9 N/m with the mesh and the thickness.", "The cut breaks 12.4 Y–Al (3.14 Å), 12.4 Y–Zn (3.14 Å) and 12.4 Zn–Al (2.56 Å) bonds per nm², for the two new faces together.", "The slab is bare and stoichiometric. A learned potential (PET-OMat) chose its cut and starting positions, from which r²SCAN relaxed it, with its middle held. A reconstruction may have been missed, and no other thickness was tried.", "The remaining notes are on the crystal's structure and ground state.", "A real form can lie above another if it is made at high pressure or temperature. DFT can also misrank two forms, as r²SCAN puts rutile above anatase, and hcp Co above bcc."], "caution": "The crystal's structure or ground state is in some doubt; see the notes after the results.", "values": {"surface_energy_J_per_m2": 1.7, "work_function_eV": 4.74, "tensile_surface_stress_averaged_over_directions_N_per_m": 2.0, "outer_atoms_move_out_from_slab_middle_A": {"Zn": 0.02, "Al": 0.07}}, "structure": {"cell": {"a": 4.432, "c": 7.298}, "sites": [["Y", "2a", 0, 0, 0], ["Zn", "2c", "1/3", "2/3", 0.25], ["Al", "2d", "1/3", "2/3", 0.75]], "relaxed_in": "r²SCAN", "starting_structure": "a calculated one from the Materials Project", "slab": {"atoms": 24, "thickness_A": 15.4, "surface_cell": {"a": 4.43, "b": 7.3, "gamma": 90.0}}}, "ground_state": {"method": "r²SCAN", "program": "dft", "energy_above_hull_meV_per_atom": 9, "magnetic_order": "none"}, "notes_on_the_results": {"notes": ["Another cut of this face gives 1.74 J/m².", "The remaining notes are on the crystal's structure and ground state.", "The crystal lies 9 meV per atom above another structure of this formula, one built by analogy with a form of HoRhAl, in space group Pnma."]}, "run_times": {"this_property": ["The learned potential PET-OMat, first guess at the structure, which DFT may not use (6 atoms): 10 s on 4 vCPUs (Intel Xeon).", "The learned potential PET-OMat, screening and relaxations of candidate slabs, 3 runs (at most 112 atoms): from 38 s (1 face) to 3.5 min (13 faces) on 16 vCPUs, summing to 4.8 min.", "r²SCAN relaxation in a fixed cell (30 atoms, 36 k-points, cell with vacuum, 5 steps): 36 s on 16 vCPUs (AMD EPYC).", "r²SCAN relaxation in a fixed cell (12 atoms, 81 k-points, cell with vacuum, 5 steps): 14 s on 4 vCPUs (AMD EPYC 9R45).", "r²SCAN single point, 4 runs: from 16 s (6 atoms, 1,521 k-points) to 67 s (30 atoms, 78 k-points, cell with vacuum) on 4 vCPUs, summing to 2.9 min.", "r²SCAN relaxation in a fixed cell, 2 runs (24 atoms, 45 k-points, cell with vacuum): 21 s (4 steps) and 43 s (7 steps) on 16 vCPUs (AMD EPYC).", "r²SCAN single point, 2 runs (24 atoms, 104 k-points, cell with vacuum): 29 s each on 16 vCPUs (AMD EPYC).", "r²SCAN single point (6 atoms, 1,768 k-points): 39 s on 4 vCPUs (AMD EPYC).", "Together these used 2.3 vCPU-hours.", "These runs were for 4 cuts of its faces together."]}}